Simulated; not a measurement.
{"formula": "BaHf(PO4)2", "space_group": "C2/m", "property": "band gap", "method": {"name": "HSE06, without phonons or spin–orbit coupling, but for the values that name the coupling", "program": "dft"}, "notes": ["HSE06's band edges were sought on its k-mesh, at points where the ground state's bands lie at or near their edges, and where its own levels pointed to a narrower gap. So a place that symmetry doesn't fix is usually taken from those bands, and is only rough.", "The change that spin–orbit coupling makes to the gap is from HSE06 made self-consistent with it.", "Coordinates of k are in the reciprocal axes of the conventional cell."], "values": {"band_gap_eV": 6.82, "gap_type": "indirect", "valence_top_at": "zone-boundary point k = (0, 0, 0.5)", "conduction_bottom_at": "Γ", "least_direct_gap_eV": 6.91, "least_direct_gap_at": "near k = (0.16, 0, −0.13)", "band_gap_with_spin_orbit_eV": 6.81, "least_direct_gap_with_spin_orbit_eV": 6.9}, "structure": {"cell": {"a": 8.556, "b": 5.311, "c": 7.891, "beta": 93.41}, "sites": [["Ba", "2a", 0, 0, 0], ["Hf", "2c", 0, 0, 0.5], ["P", "4i", 0.3632, 0, 0.7193], ["O", "4i", 0.2277, 0, 0.5836], ["O", "4i", 0.3131, 0, 0.8996], ["O", "8j", 0.0356, 0.2636, 0.3112]], "relaxed_in": "r²SCAN", "starting_structure": "a calculated one from the Materials Project"}, "ground_state": {"method": "r²SCAN", "program": "dft", "energy_above_hull_meV_per_atom": 0, "band_gap_eV": 5.62, "band_gap_with_spin_orbit_eV": 5.6, "magnetic_order": "none"}, "notes_on_the_results": {"on_the_method": {"known_error": "In our tests on 19 crystals other than halides to which it gave over 6 eV, HSE06 missed the measured gap, mostly an edge of absorption, by 0.65 eV on average, and was usually too narrow."}}, "run_times": {"this_property": ["HSE06 single point with band energies, 2 runs (12 atoms, bands at 2 k-points): 20 s (24 k-points) and 26 s (30 k-points) on 16 vCPUs (AMD EPYC).", "HSE06+SOC single point with band energies (12 atoms, 24 k-points, bands at 2 k-points): 2.2 min on 16 vCPUs (AMD EPYC).", "Together these used 48 vCPU-minutes."]}}